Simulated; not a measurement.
{"formula": "ZnS", "space_group": "P3m1", "property": "band gap", "method": {"name": "HSE06, without phonons or spin–orbit coupling, but for the values that name the coupling", "program": "dft", "known_error": "In our tests on 150 semiconductors to which it gave 1 to 4 eV, HSE06 missed the measured gap by 0.3 eV on average, and was up to about 1 eV too narrow in ionic ones."}, "values": {"band_gap_eV": 3.39, "gap_type": "direct", "valence_top_at": "Γ", "conduction_bottom_at": "Γ", "least_direct_gap_eV": 3.39, "band_gap_with_spin_orbit_eV": 3.37}, "measured": ["Measured on ZnS (phase not stated): band gap 3.68 eV (300 K, direct).", "Measured on ZnS (sphalerite, F-43m): band gap 3.6 eV (at Γ).", "Measured on ZnS (phase not stated): band gap 3.6 eV (bulk).", "Measured on ZnS (sphalerite, F-43m): band gap 3.6 eV.", "Measured on ZnS (zincblende, F-43m): band gap 3.68 eV (300 K).", "Measured on ZnS (sphalerite, F-43m): band gap 3.7 eV (0 K)."], "structure": {"cell": {"a": 3.81, "c": 31.133}, "sites": [["Zn", "1a", 0, 0, 0], ["Zn", "1a", 0, 0, 0.2002], ["Zn", "1a", 0, 0, 0.4004], ["Zn", "1a", 0, 0, 0.7002], ["Zn", "1b", "1/3", "2/3", 0.1001], ["Zn", "1b", "1/3", "2/3", 0.5003], ["Zn", "1b", "1/3", "2/3", 0.8001], ["Zn", "1c", "2/3", "1/3", 0.3003], ["Zn", "1c", "2/3", "1/3", 0.6002], ["Zn", "1c", "2/3", "1/3", 0.9001], ["S", "1a", 0, 0, 0.0749], ["S", "1a", 0, 0, 0.2751], ["S", "1a", 0, 0, 0.4753], ["S", "1a", 0, 0, 0.7751], ["S", "1b", "1/3", "2/3", 0.1752], ["S", "1b", "1/3", "2/3", 0.5752], ["S", "1b", "1/3", "2/3", 0.8751], ["S", "1c", "2/3", "1/3", 0.3753], ["S", "1c", "2/3", "1/3", 0.6752], ["S", "1c", "2/3", "1/3", 0.975]], "relaxed_in": "r²SCAN", "starting_structure": "a calculated one from the Materials Project"}, "ground_state": {"method": "r²SCAN", "program": "dft", "energy_above_hull_meV_per_atom": 0, "band_gap_eV": 2.72, "magnetic_order": "none"}, "notes_on_the_results": {"notes": ["The gap with spin–orbit coupling is HSE06's, less the 0.02 eV that the coupling takes from the gap in r²SCAN on this structure."]}, "run_times": {"this_property": ["HSE06 single point (20 atoms, 36 k-points): 28 s on 16 vCPUs (AMD EPYC).", "r²SCAN+SOC single point with band energies (20 atoms, 36 k-points, with a search for the band edges over many further k-points): 54 s on 16 vCPUs (AMD EPYC).", "Together these used 22 vCPU-minutes.", "Of these, the runs added for a study of the band edges with spin–orbit coupling (methods run: r²SCAN+SOC) used 14 vCPU-minutes.", "A calculation may also rest on runs that weren't added for it."]}}